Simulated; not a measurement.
{"formula": "Ta2Mo2O11", "space_group": "R-3m", "property": "point defect", "of": {"defect": "O vacancy", "site": ["O", "18h", 0.1615, 0.8385, 0.0751]}, "method": {"name": "DD-RSH-CAM supercell at one k-point, with the atoms held where r²SCAN+rVV10 left them after a search in PBEsol, and corrected for its size", "program": "VASP 6.6.1, with our DFT code for the band gap and the permittivities, and pydefect 0.10.1 for the correction", "known_error": "Seven anion vacancies' levels were 0.2 eV from measured ones on average."}, "notes": ["The remaining notes are on the crystal's structure and ground state.", "In a wide-gap oxide of Ti, V, Nb, Ta, Mo or W, the gap in r²SCAN+rVV10 is typically 0 to 15% below the measured edge of absorption, by our tests.", "With spin–orbit coupling a gap in r²SCAN+rVV10 is usually too narrow, so it needn't be nearer the real one than the gap without."], "caution": "Some of these results are doubtful; see the notes after them.", "structure": {"cell": {"a": 5.639, "c": 24.921}, "sites": [["Ta", "6c", 0, 0, 0.127], ["Mo", "6c", 0, 0, 0.3842], ["O", "6c", 0, 0, 0.3159], ["O", "9d", 0.5, 0, 0.5], ["O", "18h", 0.1615, 0.8385, 0.0751]], "relaxed_in": "r²SCAN+rVV10", "starting_structure": "a calculated one from the Materials Project"}, "values": {"host_band_gap_eV": 5.45, "stable_charges": [2, 1, 0], "further_charges_may_be_stable": true, "transition_levels": [{"charges": "+2/+1", "above_valence_band_eV": 4.38, "below_conduction_band_eV": 1.07}, {"charges": "+1/0", "above_valence_band_eV": null, "below_conduction_band_eV": null}]}, "ground_state": {"method": "r²SCAN+rVV10", "program": "our DFT code", "energy_above_hull_meV_per_atom": 16, "magnetic_order": "none"}, "notes_on_the_results": {"notes": ["Charges from +2 to 0 were calculated, in a supercell of 60 atoms whose images lie 10.6 Å apart. There, at one mean-value k-point, away from Γ, VASP relaxed ten defect structures with PBEsol, and then, with r²SCAN+rVV10, the best at each charge that the defect held. A relaxation stops, often at its first step in the second functional, once it is predicted to gain under 4 meV more in the first or 8 meV in the second, and that gain is counted. One that runs out of steps may have up to 50 meV left. The size correction (after Kumagai and Oba) uses a static permittivity taken as 8 to 46 by axis. In our DFT code's perturbation theory with r²SCAN a polar vibration is too near zero in frequency to fix the permittivity, and that vibration is taken as real and very soft. Of three sites it is on the one that is lowest at a charge of +2, by 0.26 and 1.49 eV in PBEsol. Its other charges were started only there, and on another site its levels may differ.", "VASP then ran DD-RSH-CAM on four of the defect's structures and on the perfect cell, with the atoms held. Those are the states that were stable in r²SCAN or might become so, and the hybrid hasn't tested any other charge. The valence-band top is the perfect cell's highest level, moved by r²SCAN's step from its k-point to the true top, and the gap of 5.4 eV is DD-RSH-CAM's by our DFT code. These values leave out spin–orbit coupling, which narrows the ground state's gap by 0.12 eV. DD-RSH-CAM's share of exact exchange falls from 100% at short range to 24% at long range, which is the inverse of the crystal's electronic permittivity, and is half way between at 0.4 Å. Where a band edge is made of d levels whose shell isn't full, DD-RSH-CAM's gap can be far too wide: by 1 to 3 eV in the monoxides from MnO to NiO (Liu et al., 2020, J. Phys.: Condens. Matter 32, 015502). In our tests it is 0.7 eV too wide in TiO₂, whose shell is empty, and in LiCoO₂, whose cobalt has no moment, it is 6.5 eV where HSE06 gives 4.2.", "As the Fermi level rises through the gap, the defect's charge goes from +2 to +1, then 0. (+2/+1) lies 4.38 eV above the valence-band top and 1.07 eV below the conduction-band bottom. (+1/0) isn't settled: at a charge of 0, a further electron may well be held like the one before it, but this method can't show by how much. It isn't known whether the defect can turn negative.", "Counting from the valence-band top, the study from r²SCAN+rVV10's energies, in HSE06's gap of 4.0 eV, has (+2/+1) at 3.30 eV; (+1/0) not settled. That puts (+2/+1) 0.73 eV below HSE06's conduction-band bottom. That study's energy at a charge of +1 isn't plain r²SCAN's, whose self-interaction tends to spread a carrier. The trapped electron's energy is taken from its orbital, as calculated in the same structure without that carrier.", "At a charge of +2, one O atom nearby moves 2.8 Å, into the empty site (so that the vacancy is then on that atom's site), and then has 1 Mo at 1.75 Å and 1 Ta at 2.12 Å. At a charge of +1, with one unpaired electron and 78% of the atoms' spin on one Mo, one O atom nearby moves 2.8 Å, into the empty site (so that the vacancy is then on that atom's site), and then has 1 Mo at 1.76 Å and 1 Ta at 2.11 Å.", "At a charge of +1, DD-RSH-CAM leaves a force of 2.8 eV/Å, net of any in the perfect cell, on an atom, so that state might gain up to some tenths of an eV by relaxing. With self-interaction taken out, the study in r²SCAN traps an electron 0.73 eV from the conduction-band bottom, at a charge of +1. Methods can differ by half an eV or more on such a carrier, even on one structure.", "These further numbers aren't settled. By DD-RSH-CAM's own states, at +2, +1 and 0, (+1/0) lies 0.29 eV inside the conduction band.", "At a charge of +2 and +1 the vacancy has moved from the site that is named to a neighbouring one, which may be of another kind. Only the nearest neighbours are listed, so longer bonds may be left out."]}, "run_times": {"this_property": ["Our DFT code, r²SCAN DFPT permittivity and Born charges with their ground state (15 atoms, 49 k-points, further k-points of its own for the field's response): 18 s on 4 vCPUs (AMD EPYC).", "Our DFT code, RPA@r²SCAN dielectric matrix at one q-point with its ground state (15 atoms, 4 k-points, 954 empty bands, 150 eV screening cutoff): 13 s on 16 vCPUs (AMD EPYC).", "Our DFT code, DD-RSH-CAM single point (15 atoms, 25 k-points): 15 s on 16 vCPUs (AMD EPYC).", "Our DFT code, DD-RSH-CAM's screened stand-in single point with band energies (15 atoms, 25 k-points, bands at 1 k-point): 33 s on 16 vCPUs (AMD EPYC).", "Our DFT code, r²SCAN single point, 2 runs (15 atoms): 3 s (49 k-points) and 11 s (196 k-points) on 4 vCPUs (AMD EPYC).", "Our DFT code, r²SCAN single point with band energies, 3 runs (15 atoms): from 5 s (49 k-points, bands at 7 k-points) to 8 s (108 k-points, bands at 4 k-points) on 4 vCPUs (AMD EPYC), summing to 21 s.", "Our DFT code, HSE06 single point with band energies (15 atoms, 25 k-points, bands at 1 k-point): 24 s on 16 vCPUs (AMD EPYC).", "Our DFT code, r²SCAN DFPT Γ-point phonons, permittivity and Born charges with their ground state (15 atoms, 49 k-points, further k-points of its own for the field's response): 27 s on 16 vCPUs (AMD EPYC).", "pydefect, finite-size charge corrections, 14 runs: 2 to 7 s each on 4 vCPUs, summing to 44 s.", "Its runs, timed or not, include those on the perfect crystal, and the semilocal search for the defect's structures."]}}